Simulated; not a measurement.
{"formula": "NbTe2", "space_group": "P-3m1", "property": "surface energy and work function", "of": {"face": "(0 0 0 1)", "termination": "Te, with Nb at 1.81 Å beneath it as cut"}, "method": {"name": "r²SCAN+rVV10 on a slab", "program": "dft", "known_error": "In our r²SCAN tests on four faces of Fe and Ni, work functions were 0.25 to 1.0 eV too low, and Fe's mean surface energy matched measurement; other magnets' are untested."}, "notes": ["The slab was started in the crystal's magnetic order, and no other was tried at the face.", "The surface stress is rough: in our test on one face of a metal, it went from 0.8 to 1.9 N/m with the mesh and the thickness.", "Layers, chains or molecules can stay where the learned potential left them, with forces under the limit, so the outer atoms' moves are unsure.", "The cut breaks no bond between nearest neighbours.", "The slab is bare and stoichiometric. A learned potential (PET-OMat) chose its cut and starting positions, from which r²SCAN+rVV10 relaxed it. A reconstruction may have been missed, and no other thickness was tried.", "The values leave out spin–orbit coupling.", "The remaining notes are on the crystal's structure and ground state.", "A real form can lie above another if it is made at high pressure or temperature. DFT can also misrank two forms, as r²SCAN puts rutile above anatase, and hcp Co above bcc."], "caution": "The crystal's structure or ground state is in some doubt; see the notes after the results.", "structure": {"cell": {"a": 3.696, "c": 6.895}, "sites": [["Nb", "1a", 0, 0, 0], ["Te", "2d", "1/3", "2/3", 0.263]], "relaxed_in": "r²SCAN+rVV10", "starting_structure": "a calculated one from the Materials Project", "slab": {"atoms": 6, "thickness_A": 13.8, "surface_cell": {"a": 3.7, "b": 3.7, "gamma": 120.0}}}, "values": {"surface_energy_J_per_m2": 0.2, "cleavage_energy_meV_per_A2": 24.5, "work_function_eV": 4.77, "tensile_surface_stress_averaged_over_directions_N_per_m": 0.3, "outer_atoms_move_out_from_slab_middle_A": {"Te": -0.01}}, "ground_state": {"method": "r²SCAN+rVV10", "program": "dft", "energy_above_hull_meV_per_atom": 33, "magnetic_order": "antiferromagnetic", "kind_of_order_is_decided_in_this_method": false}, "notes_on_the_results": {"notes": ["The remaining notes are on the crystal's structure and ground state.", "The crystal lies 33 meV per atom above another structure of this formula, a measured one (COD 2310357) in space group C2/m.", "The magnetic order is undecided, since the lowest states are too close to rank with confidence. Only some starts reach its moments, and DFT often gives such a metal moments that the real one lacks, so this one's may not be real."]}, "run_times": {"this_property": ["The learned potential PET-OMat, first guess at the structure, which DFT may not use (6 atoms): 9 s on 4 vCPUs (AMD EPYC).", "The learned potential PET-OMat, screening and relaxations of candidate slabs (at most 96 atoms, 12 faces): 3.9 min on 16 vCPUs (AMD EPYC).", "r²SCAN+rVV10 relaxation in a fixed cell (6 atoms, 100 k-points, spin-polarised, cell with vacuum, 4 steps): 11 s on 16 vCPUs (AMD EPYC).", "r²SCAN+rVV10 single point (6 atoms, 225 k-points, spin-polarised, cell with vacuum): 23 s on 4 vCPUs (AMD EPYC).", "r²SCAN+rVV10 single point, 2 runs (6 atoms, 1,125 k-points, spin-polarised): 8 to 12 s each on 16 vCPUs (AMD EPYC).", "Together these used 73 vCPU-minutes."]}}